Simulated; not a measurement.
{"formula": "RbNa2SbO4", "space_group": "I-42m", "property": "effective masses", "method": {"name": "r²SCAN without spin–orbit coupling or phonons, as the bare bands' conductivity masses, averaged over each edge's carriers at 300 K", "program": "The DFT code and BoltzTraP2 26.3.1", "known_error": "We have no test on bands as narrow as its holes', whose masses depend strongly on the functional, and whose real carriers often hop as small polarons, while in our tests the electrons' masses of 12 semiconductors were 8% off HSE06's."}, "notes": ["A carrier's mass is the harmonic mean over directions.", "The distance to the next band is the least at one k-point, among the states within 0.1 eV of the edge.", "Coordinates of k are in the reciprocal axes of the conventional cell.", "The remaining notes are on the crystal's structure and ground state.", "The gap in r²SCAN is typically 20 to 30% too narrow, by our tests."], "values": {"electron_mass_mₑ": 0.48, "electron_masses_by_direction_mₑ": {"in the ab plane": 0.49, "along c": 0.45}, "electron_density_of_states_mass_mₑ": 0.47, "effective_density_of_conduction_states_at_300_K_per_cm3": 8e+18, "conduction_bottom_at": "Γ", "distance_to_the_next_conduction_band_eV": 4.35, "hole_mass_mₑ": 7.4, "hole_masses_by_direction_mₑ": {"in the ab plane": 5.6, "along c": 20}, "hole_density_of_states_mass_mₑ": 21, "effective_density_of_valence_states_at_300_K_per_cm3": 2.3e+21, "valence_top_at": "zone-boundary point k = (0.5, 0.5, 0)", "distance_to_the_next_valence_band_eV": 0.0}, "structure": {"cell": {"a": 5.951, "c": 7.659}, "sites": [["Rb", "2a", 0, 0, 0], ["Na", "4d", 0, 0.5, 0.25], ["Sb", "2b", 0, 0, 0.5], ["O", "8i", 0.1842, 0.1842, 0.3596]], "relaxed_in": "r²SCAN", "starting_structure": "a calculated one, made by putting other elements into a structure from the Materials Project or the Crystallography Open Database and relaxing it with the learned potential PET-OMat"}, "ground_state": {"method": "r²SCAN", "program": "dft", "energy_above_hull_meV_per_atom": 48, "magnetic_order": "none"}, "run_times": {"this_property": ["r²SCAN single point with band energies, 3 runs (8 atoms, 75 k-points): from 13 s (bands at 46 k-points) to 33 s (bands at 189 k-points) on 4 vCPUs (Intel Xeon), summing to 60 s.", "r²SCAN single point with band energies, 3 runs (8 atoms, 75 k-points): from 8 s to 15 s (both of those: bands at 320 k-points) on 16 vCPUs (Intel Xeon), summing to 36 s.", "BoltzTraP2, band interpolation and Boltzmann transport (8 atoms, 7 bands, 474 irreducible k-points): 18 s on 4 vCPUs (Intel Xeon).", "Together these used 15 vCPU-minutes."]}}